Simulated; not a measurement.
{"formula": "Y2ScAl", "space_group": "Imm2", "property": "Bader charges", "method": {"name": "r²SCAN, with Bader's analysis of the density", "program": "our DFT code", "known_error": "In our tests on over 100 crystals, our DFT code's and VASP's mean charges of an element differed by 0.01 e in the median, and by about 0.3 e at most, in perchlorates, where our DFT code's match a calculation with all the electrons."}, "notes": ["A Bader charge is not an oxidation state: in a salt it's usually smaller, and in an alloy it also counts how the atoms share the space.", "Our own script averages the atoms' charges, and gives any maximum of the density on a bond between two like atoms of a non-metal or metalloid to those atoms.", "Electrons between the atoms, as in an electride, count as an atom's unless the density has a maximum there."], "caution": "Some of these results are doubtful; see the notes after them.", "values": {"mean_charges_e": {"Y": null, "Sc": null, "Al": -2.19}, "mean_basin_volumes_Å3": {"Y": 21.6, "Sc": 20.1, "Al": 37.5}, "electrons_outside_the_atoms_per_formula_unit": null}, "structure": {"cell": {"a": 3.672, "b": 5.179, "c": 11.068}, "sites": [["Y", "2a", 0, 0, 0], ["Y", "2b", 0, 0.5, 0.2159], ["Sc", "2a", 0, 0, 0.4331], ["Al", "2b", 0, 0.5, 0.7292]], "relaxed_in": "r²SCAN", "starting_structure": "a calculated one from the Alexandria database"}, "ground_state": {"method": "r²SCAN", "program": "our DFT code", "energy_above_hull_meV_per_atom": 41, "magnetic_order": "none"}, "notes_on_the_results": {"notes": ["The density has maxima away from the nuclei, whose 0.50 electrons per formula unit belong to no atom.", "Some are so faint that a small change of the density could remove them. Y has +1.03 e with them and about +0.88 without and Sc has +0.62 e with them and about +0.42 without, so these charges are not settled.", "The basins leave out 4% of the cell, where the density is under 0.001 electrons per bohr³ or belongs to no atom."]}, "run_times": {"this_property": ["Our DFT code, r²SCAN single point with Bader charges (4 atoms, 1,944 k-points): 25 s on 4 vCPUs (AMD EPYC)."]}}